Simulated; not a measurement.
{"formula": "PuOTe", "space_group": "P4/nmm", "property": "relaxed structure and formation energy", "method": {"name": "r²SCAN", "program": "dft", "known_error": "On compounds of Pa to Cm in our tests, with or without rVV10, it missed over 50 measured formation enthalpies by 0.07 to 0.08 eV per atom and 147 volumes by 2.2% on average."}, "notes": ["A learned potential took the relaxation's first steps, and DFT finished it. No distortion of lower symmetry was looked for, except any that an order of spins or orbitals brings, so the crystal may be unstable against one.", "The values leave out spin–orbit coupling.", "The hull is built from a list of measured and predicted phases of these elements, in the same method. Most of those were relaxed by a learned potential and then loosely by DFT, which in a few left the potential's cell as it was.", "In our tests the cohesive energies of Th to Cm missed by up to 1 eV per atom.", "The density takes Pu's mass number as 244.", "A partly filled 5f shell has several states in r²SCAN, and a calculation can end in one that is up to 0.1 eV per atom above the lowest, with another gap and another ranking of the magnetic orders. In our tests, r²SCAN's volumes for metals with moments on plutonium ran from 6% too small to 10% too large.", "The moments on plutonium are the spins alone, without the orbital moment, which opposes the spin and is usually as large or larger. The real moments on plutonium, and their order, may be quite different, and in many such metals they vanish.", "Plutonium has no stable isotope, so this crystal is radioactive.", "Without a U, r²SCAN can turn an insulating oxide or halide with moments into a metal.", "r²SCAN can give a metal moments that are too large, or that the real one lacks, and can choose the wrong order."], "caution": "Some of these results are doubtful; see the notes after them.", "structure": {"origin_choice": 2, "cell": {"a": 4.007, "c": 7.604}, "sites": [["Pu", "2c", 0.25, 0.25, 0.1603], ["O", "2a", 0.75, 0.25, 0], ["Te", "2c", 0.25, 0.25, 0.6313]], "relaxed_in": "r²SCAN", "before_relaxation": {"source": "a calculated one from the Alexandria database", "space_group": "P4/nmm", "origin_choice": 2, "cell": {"a": 3.97, "c": 7.78}, "sites": [["Pu", "2c", 0.25, 0.25, 0.1528], ["O", "2a", 0.75, 0.25, 0], ["Te", "2c", 0.25, 0.25, 0.633]]}}, "values": {"formation_energy_eV_per_atom": -2.418, "energy_above_hull_meV_per_atom": null, "cohesive_energy_eV_per_atom": 5.2, "band_gap_eV": 0.0, "states_at_fermi_level_per_eV_per_atom": 0.2, "unenhanced_sommerfeld_coefficient_mJ_per_K2_per_mol_of_atoms": 0.47, "density_g_per_cm3": 10.55, "volume_Å3_per_atom": 20.35, "magnetic_order": "antiferromagnetic", "kind_of_order_is_decided_in_this_method": true, "net_moment_μB_per_formula_unit": 0.0, "formation_energy_with_spin_orbit_eV_per_atom": null, "band_gap_with_spin_orbit_eV": null, "states_at_fermi_level_with_spin_orbit_per_eV_per_atom": null, "dimensions_of_bonding": 3, "is_polar": false, "nearest_neighbours_Å": {"Pu–O": 2.35, "Pu–Te": 3.25}, "neighbours": {"Pu": "4 O at 2.35 Å and 5 Te (4 at 3.25 and 1 at 3.58 Å) [1 more Te at 4.02 Å]", "O": "4 Pu at 2.35 Å", "Te": "5 Pu (4 at 3.25 and 1 at 3.58 Å) and 4 Te at 3.47 Å"}, "shortest_distances_of_other_pairs_Å": {"Pu–Pu": 3.74}, "lowest_mixture_of_other_formulas": null, "energy_above_that_mixture_meV_per_atom": null}, "notes_on_the_results": {"notes": ["The states at the Fermi level are averaged over about 0.1 eV. Its bands overlap so little that this average may be what gives it most of them, so they and the Sommerfeld coefficient are only rough.", "Through its 4 O and 5 Te, Pu shares faces with 4 Pu, edges with 8 Pu, and corners with 4 Pu.", "The formation energy is relative to distorted δ-Pu (not its usual form, antiferromagnetic in r²SCAN, unlike the real metal), O₂ molecules and trigonal Te.", "Another structure of this formula, one built by analogy with a form of UOTe, in space group P4/nmm too but with its atoms arranged differently, lies 19 meV per atom above the crystal.", "A distortion to a lower symmetry strains the crystal by up to 0.4% and shifts atoms by up to 0.03 Å, which is averaged out in the structure that is given. Before that averaging, Pu has 4 O (1 at 2.32, 2 at 2.35 and 1 at 2.37 Å).", "Any gap is under 0.05 eV, as the valence and conduction bands touch or nearly do. They are at most 0.04 eV apart. DFT can miss strong correlation in the 5f bands of plutonium, so the real states at the Fermi level may be quite different."]}, "run_times": {"relaxation_and_ground_state": ["The learned potential PET-OMat, first guess at the structure, which DFT may not use (6 atoms): 13 s on 4 vCPUs (AMD EPYC).", "r²SCAN single point, 22 runs (spin-polarised): from 20 s (6 atoms, 72 k-points) to 28 min (12 atoms, 360 k-points) on 4 vCPUs (Intel Xeon), summing to 55 min.", "r²SCAN single point, 8 runs (spin-polarised): from 17 s (12 atoms, 144 k-points, light settings) to 2.3 min (6 atoms, 720 k-points) on 16 vCPUs (Intel Xeon), summing to 8.5 min.", "r²SCAN relaxation, 11 runs (spin-polarised): from 80 s (6 atoms, 300 k-points, 8 steps) to 12 min (12 atoms, 168 k-points, 12 steps) on 16 vCPUs (Intel Xeon), summing to 51 min.", "r²SCAN relaxation (12 atoms, 168 k-points, spin-polarised, 10 steps): 21 min on 4 vCPUs (Intel Xeon).", "r²SCAN single point with band energies, 2 runs (6 atoms, 720 k-points, spin-polarised): 2.6 min (bands at 25 k-points) and 2.9 min (bands at 443 k-points) on 16 vCPUs (Intel Xeon).", "r²SCAN single point with density of states (6 atoms, 144 k-points, 1,152-point k-mesh for the density of states, spin-polarised): 67 s on 16 vCPUs (Intel Xeon).", "r²SCAN+SOC single point with density of states (6 atoms, 144 k-points, 1,152-point k-mesh for the density of states): 5.6 min on 16 vCPUs (Intel Xeon).", "r²SCAN+SOC single point with band energies (6 atoms, 144 k-points, bands at 14 k-points): 2.2 min on 16 vCPUs (Intel Xeon).", "Together these used 25 vCPU-hours."]}}